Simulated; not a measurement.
{"title": "The resistivity that dilute Ca adds to Cu", "method": "Plane-wave PAW DFT in our DFT code, at 570 eV with a Fermi–Dirac smearing of 0.1 eV. In a small cell of 64 sites, r²SCAN relaxed each defect from one or more shaken starts with no symmetry, and the lowest end was searched for lower electronic and magnetic states in each functional but LAK, which is run without spin, and only where r²SCAN finds no moment. A moment that gains under 0.01 eV is dropped. That form, and up to two within 0.2 eV of it, were then relaxed with their symmetry held in a large cell of 216 sites at the crystal's own lattice, which chose between them. The resistivity is that of a lone defect in the infinite metal, to all orders in the large cell's self-consistent potential (on 4×4×4 k-points), and is averaged over its equivalent sites and orientations. One at.% is one defect for each 100 of the crystal's atoms. PBEsol, RPBE and LAK take the same structure, scaled to their own volume of the crystal. It's the cold, dilute limit, with no phonons, clusters or Kondo effect, and with no spin–orbit coupling unless that is named.", "our tests": "In our r²SCAN tests on about ten symmetric defects in six good metals, a denser mesh or a smearing of 0.04 eV changed the resistivity by at most 2%, and a cell of half the size by at most 4% (or 5% for one very weak scatterer). On 28 impurities' places, about twice as many fresh starts of the same kinds found nothing lower by more than about 0.01 eV, but other kinds of start often did. The functionals' spread is no bound on the error. Where H, B, C, N, O, F, P, S, Cl or Ar stands for a host atom, it was also searched from farther off that site. That found a lower form or pair at about one site in five, as their records say. Other guests had that search only in a few roomy hosts. About 600 of the searched sites also had a wider search in VASP, which led to a still lower form or pair at about 4% of them, so some of the rest probably have one too.", "lab check": "This method passed its lab check on elemental metals. The main method differed from the measured residual resistivities of 67 solutes and vacancies, in 12 elemental metals, by 30% on average, where our limit for passing is 35%. The 6 vacancies were off by a factor of 1.6 on average (5 too high), and the 12 solutes in cobalt by a factor of 1.6 on average (11 too low). The worst was a magnetic solute, too low by a factor of 4.9 in r²SCAN, but within a quarter in three other functionals. The main method differed from 6 less certain values, among them Ru's only two, by a factor of 2.3 on average. We found no measurement for Rh, Ir or a compound.", "host": {"formula": "Cu", "structure": "fcc", "space group": "Fm-3m (225)", "a, b and c in r²SCAN, Å": [3.576, 3.576, 3.576]}, "defects": [{"defect": "Ca on the Cu site", "the added resistivity in the dilute limit, in µΩ·cm per at.%, as a mean over directions": {"r²SCAN": 4.62, "PBEsol": 4.63, "RPBE": 4.13, "LAK": 4.44}, "the methods' range, as % of their mean": 11, "that resistivity from the small cell, in r²SCAN": {"relaxed": 4.63, "with the host's atoms left on their sites": 5.13}, "the relaxed defect, in r²SCAN": {"nearest atoms' distances from it, Å (and those of their sites in the perfect crystal)": ["12 Cu at 2.67 (2.53)"], "largest move of a host atom, Å": 0.14, "swelling of the crystal at a fixed number of sites, Å³, from the stress": 15.1, "Bader charge, e": 1.2}, "search": {"starts": 1}}], "series": ["The resistivity of Ca in place of an atom in conductors for wiring", "The resistivity of foreign atoms on the Cu site of Cu"], "structures, in r²SCAN": {"crystal": {"primitive vectors, Å": [[0.0, 1.7879, 1.7879], [1.7879, 0.0, 1.7879], [1.7879, 1.7879, 0.0]], "atoms, Å": ["Cu 0 0 0"], "supercell, in primitive vectors": [[6, 0, 0], [0, 6, 0], [0, 0, 6]]}, "Ca on the Cu site": {"place in the crystal, Å": [0.0, 0.0, 0.0], "nearest atoms, from there": ["Ca 0 0 0", "Cu 1.888 1.888 0", "Cu -1.888 -1.888 0", "Cu 1.888 0 1.888", "Cu 0 -1.888 1.888", "Cu -1.888 0 -1.888", "Cu 0 1.888 -1.888", "Cu 0 1.888 1.888", "Cu -1.888 0 1.888", "Cu -1.888 1.888 0", "Cu 0 -1.888 -1.888", "Cu 1.888 0 -1.888", "Cu 1.888 -1.888 0", "Cu 0 0 3.551", "Cu 0 3.551 0", "Cu -3.551 0 0", "Cu 3.551 0 0", "Cu 0 -3.551 0", "Cu 0 0 -3.551"]}}, "run_times": ["r²SCAN relaxation of the perfect crystal in our DFT code (1 atoms): 4 s on 8 vCPUs (AMD EPYC).", "r²SCAN relaxations from several starts, without symmetry, in our DFT code (64 atoms): 1,332 s on 16 vCPUs (Intel Xeon 6975P-C).", "r²SCAN search for lower electronic states in our DFT code (64 atoms): 514 s on 16 vCPUs (Intel Xeon).", "PBEsol stresses of the perfect crystal, for its volume, in our DFT code (1 atoms): 5 s on 8 vCPUs (AMD EPYC).", "PBEsol search for lower electronic states in our DFT code (64 atoms): 196 s on 16 vCPUs (Intel Xeon 6975P-C).", "RPBE stresses of the perfect crystal, for its volume, in our DFT code (1 atoms): 6 s on 8 vCPUs (AMD EPYC).", "RPBE search for lower electronic states in our DFT code (64 atoms): 191 s on 16 vCPUs (Intel Xeon 6975P-C).", "r²SCAN relaxation in our DFT code (216 atoms): 142 s on 16 vCPUs (Intel Xeon 6975P-C).", "r²SCAN residual resistivity in our DFT code, 3 runs (64 to 216 atoms): 54 to 553 s each on 16 vCPUs (AMD EPYC 9755, Intel Xeon 6975P-C).", "PBEsol residual resistivity in our DFT code (216 atoms): 786 s on 16 vCPUs (Intel Xeon).", "RPBE residual resistivity in our DFT code (216 atoms): 413 s on 16 vCPUs (Intel Xeon 6975P-C).", "LAK stresses of the perfect crystal, for its volume, in our DFT code (1 atoms): 6 s on 8 vCPUs (AMD EPYC).", "LAK residual resistivity in our DFT code (216 atoms): 762 s on 16 vCPUs (Intel Xeon Platinum 8488C).", "r²SCAN single point on the perfect supercell in our DFT code, 2 runs (64 to 216 atoms): 12 to 35 s each on 16 vCPUs (AMD EPYC).", "PBEsol single point on the perfect supercell in our DFT code (216 atoms): 30 s on 16 vCPUs (AMD EPYC).", "RPBE single point on the perfect supercell in our DFT code (216 atoms): 32 s on 16 vCPUs (AMD EPYC).", "r²SCAN stresses of the perfect crystal, for its volume, in our DFT code (1 atoms): 7 s on 8 vCPUs (AMD EPYC)."]}